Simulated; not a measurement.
{"formula": "CrTiVS4", "space_group": "Cm", "property": "band gap", "method": {"name": "HSE06, without phonons or spin–orbit coupling", "program": "dft", "known_error": "In our tests on 44 magnetic insulators of 3d metals, HSE06 missed the measured gap, mostly an edge of absorption, by 0.7 eV on average, and was usually too wide."}, "notes": ["Whether the gap is direct is judged in the zone of the magnetic cell, which is twice as large as the crystal's primitive cell and folds its bands.", "HSE06 can open a false gap in a magnetic chalcogenide, pnictide or intermetallic compound of V, Cr, Fe, Co or Ni that is really a metal, or make a real gap far too wide: in one of our tests three times the measured one.", "The remaining notes are on the crystal's structure and ground state.", "r²SCAN can choose the wrong magnetic order, or give one to a crystal that really has none."], "caution": "The crystal's structure or ground state is in some doubt; see the notes after the results.", "values": {"band_gap_eV": 1.31, "gap_type": "indirect", "least_direct_gap_eV": 1.55}, "structure": {"cell": {"a": 12.808, "b": 3.474, "c": 6.031, "beta": 117.1}, "sites": [["Cr", "2a", 0, 0, 0], ["Ti", "2a", 0.4828, 0, 0.4402], ["V", "2a", 0.7367, 0, 0.7228], ["S", "2a", 0.1089, 0, 0.7526], ["S", "2a", 0.3775, 0, 0.7042], ["S", "2a", 0.6203, 0, 0.2635], ["S", "2a", 0.8637, 0, 0.1682]], "relaxed_in": "r²SCAN", "starting_structure": "a calculated one from the Open Quantum Materials Database"}, "ground_state": {"method": "r²SCAN", "program": "dft", "energy_above_hull_meV_per_atom": 32, "band_gap_eV": 0.15, "magnetic_order": "antiferromagnetic"}, "notes_on_the_results": {"notes": ["The remaining notes are on the crystal's structure and ground state.", "Calculated moments can open a gap as narrow as this crystal's in one that is really a metal, as r²SCAN's do in TaSe₂, though a real gap may also be wider."]}, "run_times": {"this_property": ["HSE06 single point with band energies (14 atoms, 30 k-points, bands at 13 k-points, spin-polarised): 92 s on 16 vCPUs (AMD EPYC)."]}}